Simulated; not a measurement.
{"material": "MgIr₂ on GaN(10-10)", "family": "contacts to nitride semiconductors", "design": {"semiconductor": "GaN", "face": "(10-10)", "contact": "MgIr2"}, "name": "MgIr₂ on GaN(10-10)", "semiconductor": "GaN", "semiconductor_face": "(10-10)", "contact": "MgIr2", "contact_structure": "relaxed from COD 7222586", "contact_space_group": "P6_3/mmc", "spin": "none, so any magnetic order is left out", "terminating_element": null, "segregated_element": null, "method": "Periodic cells of alternating semiconductor and contact, each with two interfaces and its own orientation of the contact, which takes the strain. The learned potential PET-MAD chose each cell's endings and arrangement. Our DFT code then relaxed all but the semiconductor's middle in r²SCAN (PAW, 480 eV). A barrier joins r²SCAN's Fermi level to the bulk's HSE06 band edges through the electrostatic potential in that middle, with spin–orbit coupling in the valence edge. It and the interface energy are means of the cell's two interfaces. The interface energy is against the bulk semiconductor and the strained contact, whose strain energy is the learned potential's, at the chemical potentials given, which are in the middle of any range that is left free, and against the pure element for any added atoms. That with no reservoir has each cell at the potentials that favour it least, of those that the two crystals allow. A relaxation has settled once its forces are under 0.12 eV/Å and the next step promises under 0.03 eV, or once they are under 0.35 eV/Å and two steps have gained under 0.03 eV.", "check_against_measurements": {"summary": "This method failed its comparison with measurements on such contacts. Against published electron barriers of 13 contacts on GaN and AlN, it was 1.16 eV off (root mean square), though studies of n-type and p-type layers differ by more than that among themselves. Within one study, the difference between two contacts was 1.00 eV off, which is worse than the 0.42 eV of predicting none. AlGaN₂, BN, most compounds and interface energies are unchecked. That comparison came before the search was made to favour stoichiometric faces, and a rerun of most of its cases was still worse than predicting none. The calculated gaps of GaN and AlN are 3.15 and 5.61 eV, against a measured 3.43 (Liu et al., MRS Proceedings) and 6.02 (Physical Review B 82, 075208, 2010). So these values are this method's, and aren't known to be a real contact's.", "properties": {}}, "notes": ["with one cell, the barrier is that of the arrangement found, and another search could give a different one", "every interface is clean and at 0 K; the search lets the outer 3 to 4 Å of each crystal mix, which for a reactive metal can take up most or all of the contact, as that may be only 11 Å thick", "the search is short and can miss the lowest arrangement, and the barriers have no image lowering or band bending", "the k-mesh is shifted to leave out the zone's centre, so states at a band's very edge aren't sampled; a negative barrier means that the Fermi level lies in the band, and its size is rough", "VASP supplied the band edges' small steps from the k-mesh to the true extrema, and the spin–orbit shift", "in choosing the cells, any more or less N than a stoichiometric face has was priced at whichever end of the semiconductor's range of chemical potentials favours it least"], "electron_barrier_eV": 1.5, "hole_barrier_eV": 1.65, "hse06_band_gap_eV": 3.15, "interface_energy_J_per_m2": 1.66, "interface_energy_with_no_reservoir_J_per_m2": 2.05, "values_are": "means over the cells", "cells_without_a_result": 0, "barrier_standard_error_eV": 0.27, "barrier_standard_error_is": "from the 0.27 eV by which such a contact's cells usually scatter", "chemical_potentials_against_the_elements_eV": {"Ga": -0.65, "N": -0.65, "Mg": -0.48, "Ir": -0.24}, "cells": [{"contact_face": "(0001)", "contact_strains_percent": [7.0, 0.6], "area_angstrom2": 49.7, "formula": "Ga48Ir26Mg18N48", "electron_barrier_eV": 1.5, "hole_barrier_eV": 1.65, "interface_energy_J_per_m2": 1.66, "k_mesh": [6, 4, 1], "largest_force_eV_per_angstrom": 0.08, "relaxation_settled": true, "thickest_mixed_layer_angstrom": 0.0, "contact_atoms": 44, "contact_atoms_over_3.6_angstrom_from_the_semiconductors": 30, "structure_from_the_learned_potential": {"lattice_angstrom": [[0.0, 5.194, 0.0], [-9.565, 0.0, 0.0], [-0.001, 2.6, 37.115]], "species": ["Ir", "Ir", "Ir", "Ir", "Ir", "Ir", "Mg", "Mg", "Ir", "Ir", "Mg", "Mg", "Mg", "Ga", "Ga", "N", "Ga", "N", "N", "N", "N", "Ga", "Ga", "N", "Ga", "Ga", "Ga", "N", "N", "Ga", "N", "N", "Ga", "N", "N", "Ga", "Ga", "Ga", "N", "Ga", "N", "Ga", "N", "Ga", "N", "Ga", "N", "Ga", "N", "Ga", "N", "Ga", "N", "Ga", "N", "Ga", "N", "Ga", "N", "Ga", "N", "Ga", "N", "Ga", "N", "Ga", "N", "Ga", "N", "Ga", "N", "Ga", "N", "Ga", "N", "Ga", "N", "Ga", "N", "Ga", "N", "Ga", "N", "Ga", "N", "Ga", "Ga", "N", "N", "Ga", "N", "N", "Ga", "N", "N", "Ga", "Ga", "Ga", "N", "Ga", "Ga", "N", "N", "N", "N", "Ga", "N", "Ga", "Ga", "Mg", "Mg", "Mg", "Ir", "Ir", "Mg", "Mg", "Ir", "Ir", "Ir", "Ir", "Ir", "Ir", "Mg", "Mg", "Ir", "Ir", "Mg", "Mg", "Ir", "Ir", "Ir", "Ir", "Ir", "Ir", "Mg", "Mg", "Ir", "Ir", "Mg", "Mg"], "cartesian_positions_angstrom": [[-2.022, 5.013, -14.627], [-4.667, 1.178, -14.531], [-9.41, 3.784, -14.565], [-6.925, 2.42, -14.533], [-7.124, 5.143, -14.502], [-2.35, 2.475, -14.166], [-5.128, 3.94, -13.196], [-9.292, 1.192, -13.17], [-3.209, 0.335, -12.358], [-7.852, 3.796, -12.348], [-0.93, 3.755, -12.092], [-6.288, 1.266, -12.066], [-3.303, 2.752, -11.506], [-4.622, 5.14, -10.178], [-8.028, 5.128, -10.16], [-7.955, 3.194, -10.175], [-1.783, 0.074, -10.135], [-1.657, 3.231, -10.145], [-4.706, 3.19, -10.054], [-6.357, 0.631, -9.369], [-0.058, 0.623, -9.285], [-0.028, 2.583, -9.291], [-6.339, 2.604, -9.257], [-3.214, 0.669, -9.009], [-3.18, 2.601, -8.988], [-6.37, 5.193, -7.438], [-0.017, 5.182, -7.408], [-9.569, 3.221, -7.418], [-6.378, 3.231, -7.4], [-3.191, 5.193, -7.235], [-3.178, 3.253, -7.216], [-7.971, 0.633, -6.504], [-7.975, 2.598, -6.48], [-4.826, 0.643, -6.424], [-1.561, 0.64, -6.411], [-4.817, 2.597, -6.408], [-1.55, 2.592, -6.403], [-4.795, -0.0, -4.585], [-4.79, 3.241, -4.585], [-1.584, -0.002, -4.579], [-1.585, 3.24, -4.582], [-7.969, 0.004, -4.63], [-7.972, 3.232, -4.628], [-6.377, 2.599, -3.682], [-6.377, 0.642, -3.682], [-3.188, 2.599, -3.682], [-3.188, 0.642, -3.682], [0.0, 2.599, -3.682], [0.0, 0.642, -3.682], [-3.188, 0.002, -1.841], [-3.188, 3.239, -1.841], [0.0, 0.002, -1.841], [0.0, 3.239, -1.841], [-6.377, 0.002, -1.841], [-6.377, 3.239, -1.841], [-4.783, 2.599, -0.92], [-4.783, 0.642, -0.92], [-1.594, 2.599, -0.92], [-1.594, 0.642, -0.92], [-7.971, 2.599, -0.92], [-7.971, 0.642, -0.92], [-1.594, 0.002, 0.92], [-1.594, 3.239, 0.92], [-7.971, 0.002, 0.92], [-7.971, 3.239, 0.92], [-4.783, 0.002, 0.92], [-4.783, 3.239, 0.92], [-3.188, 2.599, 1.841], [-3.188, 0.642, 1.841], [0.0, 2.599, 1.841], [0.0, 0.642, 1.841], [-6.377, 2.599, 1.841], [-6.377, 0.642, 1.841], [0.0, 0.002, 3.682], [0.0, 3.239, 3.682], [-6.377, 0.002, 3.682], [-6.377, 3.239, 3.682], [-3.188, 0.002, 3.682], [-3.188, 3.239, 3.682], [-1.583, 2.597, 4.58], [-1.585, 0.646, 4.581], [-7.969, 2.603, 4.631], [-7.972, 0.637, 4.627], [-4.795, 2.599, 4.586], [-4.79, 0.646, 4.584], [-1.55, 5.195, 6.403], [-4.817, 5.201, 6.409], [-1.56, 3.244, 6.41], [-4.825, 3.247, 6.424], [-7.974, 5.202, 6.479], [-7.969, 3.237, 6.504], [-3.177, 0.665, 7.214], [-3.189, 2.605, 7.236], [-6.378, 0.643, 7.399], [-9.568, 0.634, 7.417], [-0.015, 2.595, 7.408], [-6.368, 2.605, 7.438], [-3.178, 5.21, 8.986], [-3.211, 3.278, 9.01], [-6.337, 5.213, 9.257], [-0.026, 5.194, 9.289], [-0.055, 3.235, 9.284], [-6.355, 3.241, 9.37], [-4.703, 0.608, 10.05], [-1.654, 0.649, 10.145], [-1.779, 2.685, 10.136], [-7.953, 0.613, 10.175], [-8.026, 2.546, 10.16], [-4.619, 2.557, 10.176], [-3.301, 0.171, 11.503], [-6.286, 3.869, 12.072], [-0.924, 1.162, 12.093], [-7.849, 1.204, 12.349], [-3.206, 2.949, 12.36], [-9.288, 3.79, 13.172], [-5.124, 1.35, 13.2], [-2.346, 5.068, 14.168], [-7.122, 2.548, 14.51], [-6.928, 5.021, 14.532], [-9.414, 1.185, 14.568], [-4.667, 3.775, 14.539], [-2.033, 2.412, 14.626], [-9.388, 3.805, 16.049], [-4.51, 1.165, 15.994], [-7.736, 1.178, 16.561], [-2.996, 3.751, 16.515], [-6.162, 3.781, 17.07], [-1.409, 1.143, 17.075], [-1.321, 3.799, 18.56], [-6.077, 1.204, 18.556], [-8.651, 2.548, 18.559], [-3.837, 5.178, 18.559], [-8.608, 5.016, 18.559], [-3.826, 2.472, 18.561], [-6.162, 3.779, 20.052], [-1.411, 1.143, 20.047], [-7.732, 1.175, 20.558], [-2.998, 3.751, 20.605], [-9.377, 3.81, 21.066], [-4.508, 1.17, 21.123]]}, "structure_relaxed_in_r2scan": {"lattice_angstrom": [[0.0, 5.194, 0.0], [-9.565, 0.0, 0.0], [0.019, 2.618, 37.141]], "species": ["Ir", "Ir", "Ir", "Ir", "Ir", "Ir", "Mg", "Mg", "Ir", "Ir", "Mg", "Mg", "Mg", "Ga", "Ga", "N", "Ga", "N", "N", "N", "N", "Ga", "Ga", "N", "Ga", "Ga", "Ga", "N", "N", "Ga", "N", "N", "Ga", "N", "N", "Ga", "Ga", "Ga", "N", "Ga", "N", "Ga", "N", "Ga", "N", "Ga", "N", "Ga", "N", "Ga", "N", "Ga", "N", "Ga", "N", "Ga", "N", "Ga", "N", "Ga", "N", "Ga", "N", "Ga", "N", "Ga", "N", "Ga", "N", "Ga", "N", "Ga", "N", "Ga", "N", "Ga", "N", "Ga", "N", "Ga", "N", "Ga", "N", "Ga", "N", "Ga", "Ga", "N", "N", "Ga", "N", "N", "Ga", "N", "N", "Ga", "Ga", "Ga", "N", "Ga", "Ga", "N", "N", "N", "N", "Ga", "N", "Ga", "Ga", "Mg", "Mg", "Mg", "Ir", "Ir", "Mg", "Mg", "Ir", "Ir", "Ir", "Ir", "Ir", "Ir", "Mg", "Mg", "Ir", "Ir", "Mg", "Mg", "Ir", "Ir", "Ir", "Ir", "Ir", "Ir", "Mg", "Mg", "Ir", "Ir", "Mg", "Mg"], "cartesian_positions_angstrom": [[-2.032, 4.946, -14.637], [-4.715, 1.12, -14.514], [-9.429, 3.717, -14.524], [-6.965, 2.376, -14.493], [-7.122, 5.085, -14.521], [-2.324, 2.408, -14.135], [-5.129, 3.882, -13.211], [-9.3, 1.12, -13.175], [-3.208, 0.318, -12.403], [-7.827, 3.78, -12.305], [-0.911, 3.732, -12.064], [-6.333, 1.216, -12.055], [-3.293, 2.711, -11.488], [-4.604, 5.158, -10.207], [-8.044, 5.146, -10.153], [-7.955, 3.217, -10.158], [-1.795, 0.081, -10.156], [-1.656, 3.234, -10.132], [-4.684, 3.213, -10.043], [-6.355, 0.649, -9.378], [-0.073, 0.639, -9.28], [-0.029, 2.595, -9.28], [-6.327, 2.623, -9.268], [-3.212, 0.678, -9.0], [-3.172, 2.611, -8.973], [-6.367, 5.205, -7.448], [-0.021, 5.194, -7.411], [-9.568, 3.236, -7.407], [-6.372, 3.245, -7.402], [-3.189, 5.203, -7.235], [-3.175, 3.265, -7.202], [-7.968, 0.642, -6.507], [-7.97, 2.606, -6.485], [-4.828, 0.652, -6.421], [-1.56, 0.649, -6.402], [-4.817, 2.604, -6.41], [-1.549, 2.597, -6.399], [-4.797, 0.002, -4.589], [-4.79, 3.245, -4.58], [-1.583, -0.001, -4.579], [-1.584, 3.244, -4.574], [-7.969, 0.006, -4.636], [-7.972, 3.236, -4.626], [-6.377, 2.599, -3.682], [-6.377, 0.642, -3.682], [-3.188, 2.599, -3.682], [-3.188, 0.642, -3.682], [0.0, 2.599, -3.682], [0.0, 0.642, -3.682], [-3.188, 0.002, -1.841], [-3.188, 3.239, -1.841], [0.0, 0.002, -1.841], [0.0, 3.239, -1.841], [-6.377, 0.002, -1.841], [-6.377, 3.239, -1.841], [-4.783, 2.599, -0.92], [-4.783, 0.642, -0.92], [-1.594, 2.599, -0.92], [-1.594, 0.642, -0.92], [-7.971, 2.599, -0.92], [-7.971, 0.642, -0.92], [-1.594, 0.002, 0.92], [-1.594, 3.239, 0.92], [-7.971, 0.002, 0.92], [-7.971, 3.239, 0.92], [-4.783, 0.002, 0.92], [-4.783, 3.239, 0.92], [-3.188, 2.599, 1.841], [-3.188, 0.642, 1.841], [0.0, 2.599, 1.841], [0.0, 0.642, 1.841], [-6.377, 2.599, 1.841], [-6.377, 0.642, 1.841], [0.0, 0.002, 3.682], [0.0, 3.239, 3.682], [-6.377, 0.002, 3.682], [-6.377, 3.239, 3.682], [-3.188, 0.002, 3.682], [-3.188, 3.239, 3.682], [-1.583, 2.597, 4.579], [-1.584, 0.648, 4.573], [-7.969, 2.604, 4.636], [-7.971, 0.64, 4.626], [-4.797, 2.6, 4.589], [-4.79, 0.649, 4.579], [-1.548, 5.196, 6.399], [-4.816, 5.203, 6.409], [-1.559, 3.248, 6.401], [-4.828, 3.251, 6.42], [-7.969, 5.205, 6.485], [-7.967, 3.241, 6.507], [-3.174, 0.67, 7.201], [-3.188, 2.608, 7.234], [-6.371, 0.651, 7.4], [-9.567, 0.641, 7.405], [-0.02, 2.599, 7.41], [-6.366, 2.61, 7.448], [-3.171, 5.211, 8.973], [-3.211, 3.278, 8.998], [-6.325, 5.224, 9.267], [-0.027, 5.196, 9.279], [-0.071, 3.24, 9.279], [-6.352, 3.25, 9.376], [-4.683, 0.62, 10.044], [-1.654, 0.641, 10.131], [-1.793, 2.682, 10.154], [-7.953, 0.625, 10.156], [-8.041, 2.554, 10.151], [-4.602, 2.565, 10.207], [-3.288, 0.12, 11.488], [-6.327, 3.826, 12.051], [-0.905, 1.144, 12.062], [-7.822, 1.19, 12.304], [-3.199, 2.921, 12.402], [-9.293, 3.729, 13.173], [-5.123, 1.298, 13.209], [-2.317, 5.02, 14.132], [-7.115, 2.502, 14.514], [-6.954, 4.987, 14.493], [-9.419, 1.134, 14.524], [-4.704, 3.733, 14.512], [-2.02, 2.363, 14.635], [-9.404, 3.773, 16.073], [-4.485, 1.175, 16.037], [-7.746, 1.156, 16.559], [-3.031, 3.786, 16.484], [-6.198, 3.76, 17.072], [-1.417, 1.099, 17.089], [-1.369, 3.76, 18.569], [-6.105, 1.175, 18.568], [-8.694, 2.479, 18.57], [-3.834, 5.17, 18.569], [-8.616, 4.979, 18.57], [-3.858, 2.509, 18.57], [-6.195, 3.764, 20.065], [-1.415, 1.1, 20.052], [-7.742, 1.162, 20.58], [-3.027, 3.79, 20.654], [-9.399, 3.776, 21.067], [-4.484, 1.178, 21.102]]}}], "notes_on_the_results": {"notes": ["the search could add or remove atoms at the chemical potentials given, as if from a reservoir, and the interface energy includes what that gained; had the two crystals been their only source, with pure elements left over, the same cells would give 2.05 J/m², or less if those elements reacted in turn"]}, "run_times": ["structure search with the learned potential PET-MAD (140 atoms): 809 s on 16 vCPUs (AMD EPYC).", "r²SCAN relaxation in our DFT code (140 atoms): 267 s on 16 vCPUs (AMD EPYC).", "r²SCAN single point in our DFT code (140 atoms): 846 s on 16 vCPUs (AMD EPYC)."]}